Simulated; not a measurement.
{"formula": "LaHf2Co9", "space_group": "R-3m", "property": "Bader charges", "method": {"name": "r²SCAN, with Bader's analysis of the density", "program": "our DFT code", "known_error": "In our tests on over 100 crystals, our DFT code's and VASP's mean charges of an element differed by 0.01 e in the median, and by about 0.3 e at most, in perchlorates, where our DFT code's match a calculation with all the electrons."}, "notes": ["Sites are numbered by element in the order of the structure's list, and are given only where an element's atoms differ by 0.05 e or more.", "A Bader charge is not an oxidation state: in a salt it's usually smaller, and in an alloy it also counts how the atoms share the space.", "Our own script averages the atoms' charges, and gives any maximum of the density on a bond between two like atoms of a non-metal or metalloid to those atoms.", "Electrons between the atoms, as in an electride, count as an atom's unless the density has a maximum there.", "The values leave out spin–orbit coupling.", "The remaining notes are on the crystal's structure and ground state.", "r²SCAN puts the magnetic metals Cr, Fe and Co too low in energy beside many of their compounds, so one that has been made can seem unstable, most of all where that element is among its competing phases.", "r²SCAN can give a metal moments that are too large, or that the real one lacks, and can choose the wrong order."], "values": {"mean_charges_e": {"La": 1.3, "Hf": 1.47, "Co": -0.47}, "charges_of_unlike_sites_e": {"Co1": -0.54, "Co2": -0.24, "Co3": -0.54}, "mean_basin_volumes_Å3": {"La": 18.7, "Hf": 13.9, "Co": 13.5}}, "structure": {"cell": {"a": 4.965, "c": 23.567}, "sites": [["La", "3a", 0, 0, 0], ["Hf", "6c", 0, 0, 0.1425], ["Co", "3b", 0, 0, 0.5], ["Co", "6c", 0, 0, 0.329], ["Co", "18h", 0.1658, 0.8342, 0.2469]], "relaxed_in": "r²SCAN", "starting_structure": "a calculated one from the Alexandria database"}, "ground_state": {"method": "r²SCAN", "program": "our DFT code", "energy_above_hull_meV_per_atom": 80, "magnetic_order": "ferromagnetic"}, "run_times": {"this_property": ["Our DFT code, r²SCAN single point with Bader charges (12 atoms, 500 k-points, spin-polarised): 43 s on 16 vCPUs (AMD EPYC)."]}}